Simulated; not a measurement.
{"formula": "Sc4HfZr", "space_group": "C2/c", "property": "magnetic ground state among collinear orders", "method": {"name": "r²SCAN", "program": "dft", "known_error": "On metals with no moment on V to Ni or in an f shell in our tests, it told rightly whether a magnet has a net moment or is an antiferromagnet in 4 of 7, gave moments to 7 of 18 that have no magnetic order, and made weak magnets' moments several times too large. Its competing phases and elements may have used any of our builds. Put on one zero, their energies agreed within 0.13 meV per atom in nine of ten, but about one magnetic run in fifty ended in another state."}, "notes": ["The moments are spins alone, and a site's is that within a sphere whose radius is about 0.4 of its atom's shortest bond.", "A label such as Sc1 counts that element's sites, in the structure's order.", "The values with spin–orbit coupling rest on a further run, with no atom moved and the spins started along c. All the others leave it out.", "r²SCAN can give a metal moments that are too large, or that the real one lacks, and can choose the wrong order."], "caution": "Some of these results are doubtful; see the notes after them.", "structure": {"cell": {"a": 6.443, "b": 17.833, "c": 5.993, "beta": 122.55}, "sites": [["Sc", "8f", 0.2503, 0.0524, 0.2499], ["Sc", "8f", 0.2495, 0.3741, 0.2477], ["Hf", "4e", 0, 0.7214, 0.25], ["Zr", "4e", 0, 0.2204, 0.25]], "relaxed_in": "r²SCAN", "starting_structure": "a calculated one from the Alexandria database"}, "values": {"magnetic_order": "ferromagnetic", "kind_of_order_is_decided_in_this_method": true, "net_moment_μB_per_formula_unit": 1.65, "magnetisation_T": 0.13, "site_moments_μB": {"Sc1": 0.38, "Sc2": 0.14}, "spin_polarisation_at_fermi_level_percent": -4, "with_spin_orbit": {"sizes_of_spin_moments_μB": {"Sc": {"from": 0.14, "to": 0.38}}, "net_spin_moment_μB_per_formula_unit": 1.66}, "without_it_on_the_same_k_points": {"sizes_of_spin_moments_μB": {"Sc": {"from": 0.14, "to": 0.38}}, "net_spin_moment_μB_per_formula_unit": 1.66}, "list_of_orders": [{"order": "parallel spins", "energy_meV_per_magnetic_atom": 0}, {"order": "the ground state's order", "energy_meV_per_magnetic_atom": 7.1}, {"order": "spins opposed in all of the Sc1–Sc2 pairs at 3.18 Å, all of the Sc1–Sc1 pairs at 3.53 Å and all at 5.76 Å", "energy_meV_per_magnetic_atom": 13.2}]}, "ground_state": {"method": "r²SCAN", "program": "dft", "energy_above_hull_meV_per_atom": 32}, "notes_on_the_results": {"notes": ["By their coarse meshes of k-points, the list's energies can be several meV off.", "The polarisation is averaged over about 0.1 eV, and is negative since it favours the minority spin.", "This is the lowest state found from 11 collinear starts. The list's distances and energies, per magnetic atom, are from rougher runs with fewer k-points, on the structure relaxed from parallel spins. With the two compared states relaxed and with the full k-points, the best other state lies 5.3 meV per magnetic atom higher. The list leaves out further states, from +16.4 up. The atoms that count as magnetic here are half of the Sc."]}}